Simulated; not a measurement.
{"formula": "Sb5O7I", "space_group": "P-62c", "property": "effective masses", "method": {"name": "r²SCAN+rVV10 without spin–orbit coupling or phonons, as the bare bands' conductivity masses, averaged over each edge's carriers at 300 K", "program": "The DFT code and BoltzTraP2 26.3.1", "known_error": "In our tests against HSE06 with spin–orbit coupling, r²SCAN's mean masses were 8% off for the electrons of 12 semiconductors and 13% off for the holes of nine, which were mostly too light."}, "notes": ["A carrier's mass is the harmonic mean over directions.", "The distance to the next band is the least at one k-point, among the states within 0.1 eV of the edge.", "Spin–orbit coupling on its heavy atoms can change the masses markedly.", "The remaining notes are on the crystal's structure and ground state.", "A real form can lie above another if it is made at high pressure or temperature. DFT can also misrank two forms, as r²SCAN puts rutile above anatase, and hcp Co above bcc.", "The gap in r²SCAN+rVV10 is typically 20 to 30% too narrow, by our tests.", "With spin–orbit coupling a gap in r²SCAN+rVV10 is usually too narrow, so it needn't be nearer the real one than the gap without."], "caution": "The crystal's structure or ground state is in some doubt; see the notes after the results.", "structure": {"cell": {"a": 6.774, "c": 12.61}, "sites": [["Sb", "4f", "1/3", "2/3", 0.5488], ["Sb", "6h", 0.0373, 0.3565, 0.25], ["O", "2c", "1/3", "2/3", 0.25], ["O", "12i", 0.058, 0.5532, 0.6392], ["I", "2a", 0, 0, 0]], "relaxed_in": "r²SCAN+rVV10", "starting_structure": "a calculated one from the Materials Project"}, "values": {"electron_mass_mₑ": 0.71, "electron_masses_by_direction_mₑ": {"in the ab plane": 0.61, "along c": 1.1}, "electron_density_of_states_mass_mₑ": 1.5, "effective_density_of_conduction_states_at_300_K_per_cm3": 4.5e+19, "conduction_bottom_at": "M", "distance_to_the_next_conduction_band_eV": 0.23, "hole_mass_mₑ": 1.3, "hole_masses_by_direction_mₑ": {"in the ab plane": 8.9, "along c": 0.49}, "hole_density_of_states_mass_mₑ": 2.9, "effective_density_of_valence_states_at_300_K_per_cm3": 1.2e+20, "valence_top_at": "Γ", "distance_to_the_next_valence_band_eV": 0.14}, "ground_state": {"method": "r²SCAN+rVV10", "program": "dft", "energy_above_hull_meV_per_atom": 11, "magnetic_order": "none"}, "notes_on_the_results": {"notes": ["The remaining notes are on the crystal's structure and ground state.", "Another structure of this formula, a measured one (COD 2106366) in space group P2_1/c, lies 7 meV per atom below the crystal.", "The ground state's band edges weren't searched for again with spin–orbit coupling, so its gap with that may be too wide."]}, "run_times": {"this_property": ["r²SCAN+rVV10 single point with band energies, 5 runs (26 atoms, 32 k-points): from 10 s (bands at 21 k-points) to 3.6 min (bands at 320 k-points) on 16 vCPUs, summing to 7.2 min.", "r²SCAN+rVV10 single point with band energies (26 atoms, 32 k-points, bands at 5 k-points): 30 s on 4 vCPUs (Intel Xeon).", "BoltzTraP2, band interpolation and Boltzmann transport (26 atoms, 10 bands, 312 irreducible k-points): 20 s on 4 vCPUs (AMD EPYC).", "Together these used 2.0 vCPU-hours."]}}